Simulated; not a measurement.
{"formula": "BaIrPdAs2", "space_group": "I-4m2", "property": "relaxed structure and formation energy", "method": {"name": "r²SCAN", "program": "dft", "known_error": "On compounds other than oxides and halides in our tests, it missed measured formation enthalpies by 0.06 eV per atom and volumes by 1.6% on average. Its competing phases and elements may have used any of our builds. Put on one zero, their energies agreed within 0.13 meV per atom in nine of ten, but about one magnetic run in fifty ended in another state."}, "notes": ["A learned potential took the relaxation's first steps, and DFT finished it. No distortion of lower symmetry was looked for, except any that an order of spins or orbitals brings, so the crystal may be unstable against one.", "The values with spin–orbit coupling rest on a further run, with no atom moved. All the others leave it out.", "The hull is built from a list of measured and predicted phases of these elements, in the same method. Most of those were relaxed by a learned potential and then loosely by DFT, which in a few left the potential's cell as it was.", "In our tests the cohesive energies of 22 transition metals missed by 0.4 eV per atom on average, and a compound carries its elements' errors in proportion.", "The states at the Fermi level are averaged over about 0.1 eV.", "Our list of phases has no other structure of this formula, so none was compared."], "caution": "Some of these results are doubtful; see the notes after them.", "values": {"formation_energy_eV_per_atom": -0.719, "energy_above_hull_meV_per_atom": 92, "cohesive_energy_eV_per_atom": 4.52, "band_gap_eV": 0.0, "states_at_fermi_level_per_eV_per_atom": 0.71, "unenhanced_sommerfeld_coefficient_mJ_per_K2_per_mol_of_atoms": 1.67, "density_g_per_cm3": 8.79, "volume_Å3_per_atom": 22.14, "magnetic_order": "none", "formation_energy_with_spin_orbit_eV_per_atom": -0.718, "band_gap_with_spin_orbit_eV": 0.0, "states_at_fermi_level_with_spin_orbit_per_eV_per_atom": 0.66, "dimensions_of_bonding": 3, "is_polar": false, "nearest_neighbours_Å": {"Ir–As": 2.48, "Pd–As": 2.48, "Ba–As": 3.48}, "neighbours": {"Ba": "8 As at 3.48 Å [BaAs₈ cube]", "Ir": "4 As at 2.48 Å and 4 Pd at 2.98 Å [IrAs₄ tetrahedron, angles 106 to 116°]", "Pd": "4 As at 2.48 Å and 4 Ir at 2.98 Å [PdAs₄ tetrahedron, angles 106 to 116°]", "As": "2 Ir at 2.48 Å, 2 Pd at 2.48 Å and 4 Ba at 3.48 Å"}, "shortest_distances_of_other_pairs_Å": {"Ba–Ir": 3.76, "Ba–Pd": 3.76}, "lowest_mixture_of_other_formulas": [{"formula": "BaIr2As2", "space_group": "I4/mmm", "share_of_atoms": 0.375, "formation_energy_eV_per_atom": -0.754, "structure_is_by_analogy": true}, {"formula": "Ba4Pd5As5", "space_group": "Cmcm", "share_of_atoms": 0.35, "formation_energy_eV_per_atom": -0.997, "structure_is_by_analogy": true}, {"formula": "IrAs2", "space_group": "P2_1/c", "share_of_atoms": 0.15, "formation_energy_eV_per_atom": -0.555, "structure_is_from": "the Materials Project"}, {"formula": "BaPd3As", "space_group": "I4_1md", "share_of_atoms": 0.125, "formation_energy_eV_per_atom": -0.769, "structure_is_by_analogy": true}], "energy_above_that_mixture_meV_per_atom": 92}, "structure": {"cell": {"a": 4.213, "c": 12.474}, "sites": [["Ba", "2a", 0, 0, 0], ["Ir", "2c", 0, 0.5, 0.25], ["Pd", "2d", 0, 0.5, 0.75], ["As", "4e", 0, 0, 0.3551]], "relaxed_in": "r²SCAN", "before_relaxation": {"source": "a calculated one from the Alexandria database", "space_group": "I-4m2", "cell": {"a": 4.279, "c": 12.325}, "sites": [["Ba", "2a", 0, 0, 0], ["Ir", "2c", 0, 0.5, 0.25], ["Pd", "2d", 0, 0.5, 0.75], ["As", "4e", 0, 0, 0.3562]]}}, "notes_on_the_results": {"notes": ["In a separate calculation of its elastic constants at 0 K, a strain lowered the structure's energy, so it came out mechanically unstable. These values are for it undistorted.", "Through its 8 As, Ba shares faces with 4 Ba, edges with 4 Ba, 4 Ir and 4 Pd, and corners with 8 Ir and 8 Pd. Through its 4 As, Ir shares edges with 4 Ba and 4 Pd, and corners with 8 Ba and 4 Ir (Ir–As–Ir 116°). Through its 4 As, Pd shares edges with 4 Ba and 4 Ir, and corners with 8 Ba and 4 Pd (Pd–As–Pd 116°).", "The formation energy is relative to bcc Ba, fcc Ir, fcc Pd (ferromagnetic in r²SCAN, unlike the real metal; the moments lower that metal by about 10 meV per Pd atom) and black As (not its usual form).", "No lower state came from starting with parallel or opposed spins."]}, "run_times": {"relaxation_and_ground_state": ["The learned potential PET-MAD, first guess at the structure, which DFT may not use (5 atoms): 17 s on 4 vCPUs (AMD EPYC).", "r²SCAN single point, 8 runs: from 13 s (5 atoms, 288 k-points, light settings) to 66 s (10 atoms, 144 k-points, spin-polarised, light settings) on 4 vCPUs (Intel Xeon), summing to 4.4 min.", "r²SCAN single point (10 atoms, 144 k-points, spin-polarised, light settings): 24 s on 16 vCPUs (Intel Xeon).", "r²SCAN relaxation (5 atoms, 400 k-points, 5 steps): 19 s on 4 vCPUs (Intel Xeon).", "r²SCAN single point with band energies (5 atoms, 400 k-points, bands at 184 k-points): 65 s on 4 vCPUs (Intel Xeon).", "r²SCAN single point with density of states (5 atoms, 147 k-points, 1,176-point k-mesh for the density of states): 24 s on 4 vCPUs (Intel Xeon).", "r²SCAN+SOC single point with density of states (5 atoms, 147 k-points, 1,176-point k-mesh for the density of states): 9 s on 16 vCPUs (AMD EPYC).", "Together these used 35 vCPU-minutes."]}}